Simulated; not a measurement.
{"title": "Co-reactant's ligand exchange, on hydroxylated α-Al₂O₃(0001), with 15.3 bridging OH per nm²: first AlMe₃ monomer binds at O–H and loses Me as CH₄; and in this step H₂O replaces the grafted group's Me with OH, releasing CH₄", "sort": "co-reactant's ligand exchange", "process": "Steps of this sort occur in a co-reactant's half-cycle of atomic layer deposition. These molecules and this surface are one of many combinations that were calculated for comparison, and need not be a working process.", "equation": "O–AlMe₂* + H₂O → O–AlMe(OH)* + CH₄", "notation": "A star marks what is bound to the surface. The atoms before a grafted atom count the surface's hydrogens that its ligands have taken, and it may be bonded to more. Me is methyl.", "surface": "hydroxylated α-Al₂O₃(0001), with 15.3 bridging OH per nm², carrying the product of O–H* + AlMe₃ → O–AlMe₂* + CH₄. Its Al atom is bonded to one O and one OH of the face's own", "molecules": ["AlMe₃, trimethylaluminium (TMA)", "H₂O, water", "CH₄, methane"], "series": [{"series": "on several surfaces: first AlMe₃ monomer binds at X–H and loses Me as CH₄; and in this step H₂O replaces the grafted group's Me with OH, releasing CH₄", "what_changes": "the surface", "here": "hydroxylated α-Al₂O₃(0001), with 15.3 bridging OH per nm²"}, {"series": "on hydroxylated α-Al₂O₃(0001), with 15.3 bridging OH per nm²: first MMe₃ binds at O–H and loses Me as CH₄; and in this step H₂O replaces the grafted group's Me with OH, releasing CH₄", "what_changes": "the central atom M", "here": "Al"}, {"series": "on hydroxylated α-Al₂O₃(0001), with 15.3 bridging OH per nm²: first AlL₃ binds at O–H and loses L as HL; and in this step H₂O replaces the grafted group's L with OH, releasing HL", "what_changes": "the ligand L", "here": "Me"}, {"series": "on hydroxylated α-Al₂O₃(0001), with 15.3 bridging OH per nm²: first a precursor of Al binds at O–H and loses Me as CH₄; and in this step H₂O replaces the grafted group's Me with OH, releasing CH₄", "what_changes": "the rest of the precursor", "here": "AlMe₃ monomer"}, {"series": "on hydroxylated α-Al₂O₃(0001), with 15.3 bridging OH per nm²: H₂O replaces one Me of grafted AlMe₃ monomer", "what_changes": "the number of ligands lost to the surface before", "here": 1}], "method": {"slab": "The slab was cut from the bulk crystal, with 4 Al–O₃–Al layers, of which the lowest is held. Each outer Al was replaced by three H. Its back is bare and relaxed. The cell has r²SCAN+rVV10's own lattice constants. For this record DFT relaxed all but the 35 held atoms of the slab's 162 (Al₅₀C₂H₂₆O₈₄), in a periodic cell of 12.58 by 12.58 Å at 120° (1.37 nm²) that is 22.5 Å high.", "dft": "Plane-wave PAW DFT in our DFT code, with a cutoff of 540 eV (around which the plane waves fade out), the Γ point alone, Gaussian smearing of 0.01 eV and a dipole correction. Each gas is one molecule in a box, at the same cutoff. Structures were converged on r²SCAN+rVV10's own forces, to 0.03 eV/Å unless a doubt says otherwise, by our optimiser, in which a learned potential only chooses the next point. Each energy is then a single point with a search for lower electronic states, magnetic ones included. The values in HSE06-D3(BJ), rev-vdW-DF2, RPBE and ωB97M-V are such single points on r²SCAN+rVV10's structures, and not those methods' own minima or saddles. RPBE has no dispersion term, so can put a state that dispersion binds, as it does a large adsorbed molecule, far too high.", "search": "Paths were searched with the potential PET-MAD (PET-MAD-S 1.6, learned from r²SCAN without spin), with D3(BJ) added. From 8 choices of reacting atoms it relaxed 224 poses with the bonds half made, tried to climb from 32 of them to saddles, and drove the bonds from 20 other starts, and found 45 paths, repeats included. The choices were of these sorts: at the grafted Al, with the molecule's hydrogen going straight to the Me; at the grafted Al, with the molecule's proton passed on by an OH bonded to two Al. A second learned potential made 179 further searches for saddles and relaxed 200 poses of the adsorbed gas. 8 of the lowest paths were then tried in DFT. The record gives one that runs downhill from the gas if there is one, and otherwise the lowest, preferring those without side reactions. Each saddle has a negative curvature in DFT, and was followed down on both sides. A lower path, or another reaction altogether, may exist. Any barrier between the gas and the path's start wasn't searched for in DFT.", "zero_point_terms": "They are harmonic, from the vibrations of 15 atoms at and around the reacting bonds, with all the others held. Each is for r²SCAN+rVV10's own states, and needn't suit a method whose value is between others.", "warnings": "The optimiser's points go through the program's interface for dynamics, which can warn of a trajectory's energy whenever the search jumps to an unrelated structure. A real change of electronic state at a given structure shows against its single point, and is then listed as a doubt."}, "known_errors": ["This sort of step missed our check against measurements. Against 4 measured apparent activation energies, of silanes with silica's OH and of water with Al–CH₃, with zero-point terms added, r²SCAN+rVV10 was off by 0.27 eV on average (31% of their mean size), and too low in 2. On the same structures the error was 0.26 eV (30%) in HSE06-D3(BJ), 0.28 eV (33%) in rev-vdW-DF2, 0.48 eV (56%) in RPBE. Of 5 differences over 0.3 eV between those cases, r²SCAN+rVV10 had the right sign in 3, and was off by 0.45 eV (55%) on average. One reference was measured in supercritical CO₂, and one is our slope through two measured rates. No barrier of a metal precursor, or on a nitride, was checked. As a rough test of energies, one molecule's ligand exchanges in r²SCAN+rVV10 released this share of a whole cycle's measured heat, which includes the film's condensation: 72% for Al₂O₃.", "In 97 random steps of this kind, searched with one potential, a second search with twice the tries found a path more than 0.1 eV lower, or one with no barrier, in 16, where barriers averaged 0.9 eV. Three slower ones hadn't ended, and neither search can find a mechanism that wasn't among its routes.", "On our structures, mostly of non-metals, VASP's single points repeated 133 of r²SCAN+rVV10's barriers to 0.008 eV on average (1% of their mean size), and 159 reaction energies to 0.012 eV (1%). A finer k-mesh moved such values by under 0.01 eV on average (under 1%), and by 0.17 eV at most.", "Energies are electronic ones, extrapolated to no smearing, with no zero-point, thermal or entropy terms and no spin–orbit coupling. They hold for this slab and coverage, and the slab's size wasn't varied for this case."], "reacting_bonds": {"site_and_mechanism": "at the grafted Al, with the molecule's hydrogen going straight to the Me", "bonds_to_form": ["H164–C159", "Al154–O163"], "bonds_to_break": ["O163–H164", "Al154–C159"]}, "outcome": "One saddle was found on the path.", "values": [{"quantity": "barrier", "definition": "The energy of the saddle less that of the adsorbed complex. The path itself starts 0.08 eV above the latter, and no barrier between those two was calculated.", "eV": {"r²SCAN+rVV10": 0.51, "HSE06-D3(BJ)": 0.62, "rev-vdW-DF2": 0.58, "RPBE": 0.74, "ωB97M-V": 0.63}, "agreement": "The slab's 4 methods with dispersion span 0.12 eV, or 24% of r²SCAN+rVV10's value.", "zero_point_term_to_add_eV": {"r²SCAN+rVV10": -0.07}}, {"quantity": "saddle's energy from the gas", "definition": "The energy of the saddle less that of the reactants apart. It's negative where the saddle lies below the gas's level.", "eV": {"r²SCAN+rVV10": -0.2, "HSE06-D3(BJ)": -0.05, "rev-vdW-DF2": -0.08, "RPBE": 0.47, "ωB97M-V": -0.02}, "agreement": "The slab's 4 methods with dispersion agree on the sign, and span 0.18 eV, or 90% of r²SCAN+rVV10's value. RPBE, without dispersion, has the opposite sign to r²SCAN+rVV10.", "zero_point_term_to_add_eV": {"r²SCAN+rVV10": 0.02}}, {"quantity": "reverse barrier", "definition": "The energy of the saddle less that of the path's end.", "eV": {"r²SCAN+rVV10": 1.59, "HSE06-D3(BJ)": 1.63, "rev-vdW-DF2": 1.61, "RPBE": 1.85, "ωB97M-V": 1.73}, "agreement": "The slab's 4 methods with dispersion span 0.14 eV, or 9% of r²SCAN+rVV10's value.", "zero_point_term_to_add_eV": {"r²SCAN+rVV10": -0.09}}, {"quantity": "adsorption energy", "definition": "The energy of the adsorbed complex less that of the reactants apart. It's negative where the gas binds, before it reacts. Only places near the reacting sites were searched.", "eV": {"r²SCAN+rVV10": -0.71, "HSE06-D3(BJ)": -0.67, "rev-vdW-DF2": -0.66, "RPBE": -0.27, "ωB97M-V": -0.65}, "agreement": "The slab's 4 methods with dispersion agree on the sign, and span 0.06 eV, or 8% of r²SCAN+rVV10's value. RPBE, without dispersion, has the same sign as r²SCAN+rVV10.", "zero_point_term_to_add_eV": {"r²SCAN+rVV10": 0.09}}, {"quantity": "reaction energy", "definition": "The energy of the products apart less that of the reactants apart. It's negative where the step releases energy. The surface after was relaxed from this path's end, and may not be in its lowest form.", "eV": {"r²SCAN+rVV10": -1.63, "HSE06-D3(BJ)": -1.51, "rev-vdW-DF2": -1.56, "RPBE": -1.53, "ωB97M-V": -1.59}, "agreement": "The slab's 4 methods with dispersion agree on the sign, and span 0.12 eV, or 7% of r²SCAN+rVV10's value. RPBE, without dispersion, has the same sign as r²SCAN+rVV10.", "zero_point_term_to_add_eV": {"r²SCAN+rVV10": 0.07}}, {"quantity": "reaction energy to the lowest product found", "definition": "The same equation's energy, to the lowest product of a separate search over sites and conformers, which a learned potential proposed and DFT relaxed. No path to that product was calculated. This case's series take this value. Its route or site, before it relaxed: at the grafted Al, with the molecule's proton passed on by an OH bonded to two Al. In it O128 is bonded to H164, Al109, Al154 and Al100; Al154 is bonded to O114, O163, O128, C159 and O121; O163 is bonded to H165 and Al154; H164 is bonded to O128.", "eV": {"r²SCAN+rVV10": -1.84, "HSE06-D3(BJ)": -1.72, "rev-vdW-DF2": -1.77, "RPBE": -1.72, "ωB97M-V": -1.79}, "agreement": "The slab's 4 methods with dispersion agree on the sign, and span 0.12 eV, or 7% of r²SCAN+rVV10's value. RPBE, without dispersion, has the same sign as r²SCAN+rVV10."}, {"quantity": "reaction energy before anything leaves", "definition": "The energy of the path's end less that of the reactants apart.", "eV": {"r²SCAN+rVV10": -1.79, "HSE06-D3(BJ)": -1.67, "rev-vdW-DF2": -1.68, "RPBE": -1.38, "ωB97M-V": -1.75}, "agreement": "The slab's 4 methods with dispersion agree on the sign, and span 0.12 eV, or 7% of r²SCAN+rVV10's value. RPBE, without dispersion, has the same sign as r²SCAN+rVV10.", "zero_point_term_to_add_eV": {"r²SCAN+rVV10": 0.1}}, {"quantity": "desorption energy of what leaves", "definition": "The energy of the products apart less that of the path's end. It includes the surface's relaxation afterwards, and no barrier to it was searched for.", "eV": {"r²SCAN+rVV10": 0.15, "HSE06-D3(BJ)": 0.17, "rev-vdW-DF2": 0.12, "RPBE": -0.15, "ωB97M-V": 0.16}, "agreement": "The slab's 4 methods with dispersion agree on the sign, and span 0.05 eV, or 33% of r²SCAN+rVV10's value. RPBE, without dispersion, has the opposite sign to r²SCAN+rVV10.", "zero_point_term_to_add_eV": {"r²SCAN+rVV10": -0.04}}], "rate_constants": {"about": "log₁₀ of rates in s⁻¹ over one saddle at one site, by harmonic transition-state theory. Each takes its method's energies, and r²SCAN+rVV10's quantum vibrations of the atoms that the zero-point terms cover, with those under 50 cm⁻¹ raised to that. The spread is that of the methods with dispersion. It isn't the whole error, since tunnelling, other paths, anharmonic motion and the other atoms' entropy are left out. None is given where a barrier is too low for the theory, or from a molecule that the method binds by under 3kT. They haven't been checked against measurements, and aren't rates of growth or etching.", "tables": [{"of": "From the gas over the saddle. It's for a free site and an ideal gas at 1 Torr, and holds while adsorbed molecules mostly desorb again. None is given where they would mostly fill the site.", "rates": [{"celsius": 100, "log10_per_second": {"r²SCAN+rVV10": 4.4, "HSE06-D3(BJ)": 2.3, "rev-vdW-DF2": 2.7, "RPBE": -4.6, "ωB97M-V": 2.0}, "spread_in_decades": 2.4}, {"celsius": 200, "log10_per_second": {"r²SCAN+rVV10": 3.7, "HSE06-D3(BJ)": 2.1, "rev-vdW-DF2": 2.4, "RPBE": -3.4, "ωB97M-V": 1.8}, "spread_in_decades": 1.9}, {"celsius": 300, "log10_per_second": {"r²SCAN+rVV10": 3.4, "HSE06-D3(BJ)": 2.0, "rev-vdW-DF2": 2.3, "RPBE": -2.5, "ωB97M-V": 1.8}, "spread_in_decades": 1.6}, {"celsius": 400, "log10_per_second": {"r²SCAN+rVV10": 3.1, "HSE06-D3(BJ)": 2.0, "rev-vdW-DF2": 2.2, "RPBE": -1.9, "ωB97M-V": 1.8}, "spread_in_decades": 1.3}]}, {"of": "From the adsorbed complex over the saddle. The molecule can desorb instead, so this doesn't rank gases by how readily they react.", "rates": [{"celsius": 100, "log10_per_second": {"r²SCAN+rVV10": 5.9, "HSE06-D3(BJ)": 4.4, "rev-vdW-DF2": 5.0, "RPBE": 2.8, "ωB97M-V": 4.3}, "spread_in_decades": 1.6}, {"celsius": 200, "log10_per_second": {"r²SCAN+rVV10": 7.1, "HSE06-D3(BJ)": 5.9, "rev-vdW-DF2": 6.4, "RPBE": 4.7, "ωB97M-V": 5.8}, "spread_in_decades": 1.3}, {"celsius": 300, "log10_per_second": {"r²SCAN+rVV10": 7.9, "HSE06-D3(BJ)": 6.9, "rev-vdW-DF2": 7.3, "RPBE": 5.9, "ωB97M-V": 6.8}, "spread_in_decades": 1.1}, {"celsius": 400, "log10_per_second": {"r²SCAN+rVV10": 8.5, "HSE06-D3(BJ)": 7.6, "rev-vdW-DF2": 7.9, "RPBE": 6.7, "ωB97M-V": 7.5}, "spread_in_decades": 1.0}]}, {"of": "Backwards from the path's end over the saddle. The molecule can desorb instead, so this doesn't rank gases by how readily they react.", "rates": [{"celsius": 100, "log10_per_second": {"r²SCAN+rVV10": -9.7, "HSE06-D3(BJ)": -10.2, "rev-vdW-DF2": null, "RPBE": null, "ωB97M-V": -11.6}}, {"celsius": 200, "log10_per_second": {"r²SCAN+rVV10": null, "HSE06-D3(BJ)": -6.0, "rev-vdW-DF2": null, "RPBE": null, "ωB97M-V": -7.0}}]}]}, "states": {"about": "All of these are r²SCAN+rVV10's, unless a key names another method. An atom's number is its place in the cell, and a bonded neighbour is any atom within about 1.3 times the sum of the covalent radii, which at a saddle can be a mere contact. Energies count from the surface before the step, with any arriving gas far away. An imaginary wavenumber is from DFT's curvature along a direction that the optimiser's model gave, so its size is a lower limit. Stiff vibrations are the harmonic ones above 1300 cm⁻¹, of the atoms around the reacting bonds alone. A slab's gap and edges are those of the whole thin slab at its k-points, surface states and underside included, so they aren't the material's own. Where a molecule has no bound empty level, its LUMO is a state of its box. The dipole is the whole cell's, and is positive where its positive end is on top.", "in_order": [{"state": "the surface before the step", "is": "a minimum", "lengths_Å": {"Al154–C159": 2.01}, "bonded_neighbours_Å": {"Al154": "O114 1.78, O128 1.89, C155 1.99, C159 2.01", "C159": "H160 1.09, H162 1.10, H161 1.10, Al154 2.01"}, "bader_charges_e": {"Al154": 2.47, "C159": -0.71}, "gap_eV": {"r²SCAN+rVV10": 5.01, "HSE06-D3(BJ)": 5.56}, "band_edges_from_the_vacuum_eV": {"r²SCAN+rVV10": {"highest_filled": -5.92, "lowest_empty": -0.91}, "HSE06-D3(BJ)": {"highest_filled": -6.51, "lowest_empty": -0.95}}, "dipole_e_Å": 0.41}, {"state": "the arriving gas", "is": "a molecule of H₂O", "lengths_Å": {"O163–H164": 0.96}, "stiff_vibrations_per_cm": [1642, 3811, 3913], "bonded_neighbours_Å": {"O163": "H164 0.96, H165 0.96", "H164": "O163 0.96"}, "bader_charges_e": {"O163": -1.13, "H164": 0.57}, "homo_lumo_gap_eV": {"r²SCAN+rVV10": 7.22, "HSE06-D3(BJ)": 7.97}}, {"state": "the adsorbed complex", "is": "a minimum off the path, the lowest that was found with the gas whole, which may lie at another site", "energy_eV": -0.71, "lengths_Å": {"O163–H164": 0.99, "H164–O129": 1.68, "O163–H141": 1.94}, "bonded_neighbours_Å": {"O129": "H151 0.98, Al110 1.82, Al101 1.95", "H141": "O122 0.97", "O163": "H165 0.96, H164 0.99", "H164": "O163 0.99"}, "bader_charges_e": {"O129": -1.49, "H141": 0.61, "O163": -1.23, "H164": 0.63, "sum over the atoms from the gas": -0.02}, "gap_eV": {"r²SCAN+rVV10": 5.1, "HSE06-D3(BJ)": 5.66}, "dipole_e_Å": 0.43}, {"state": "the path's start", "is": "a minimum", "energy_eV": -0.62, "lengths_Å": {"H164–C159": 2.57, "Al154–O163": 2.05, "O163–H164": 0.96, "Al154–C159": 2.04}, "other_bonds_since_the_reactants": "O121–Al154 formed"}, {"state": "the saddle", "is": "a saddle", "energy_eV": -0.2, "lengths_Å": {"H164–C159": 1.52, "Al154–O163": 1.93, "O163–H164": 1.15, "Al154–C159": 2.28}, "angles_deg": {"O163–H164–C159": 158, "Al154–C159–H164": 55, "H164–O163–Al154": 70, "C159–Al154–O163": 77}, "imaginary_wavenumber_per_cm": 891, "bonded_neighbours_Å": {"Al154": "O114 1.81, O163 1.93, O128 2.06, O121 2.17, H164 1.87, C155 1.99, C159 2.28", "C159": "H160 1.09, H161 1.10, H162 1.10, Al154 2.28", "O163": "H165 0.97, H164 1.15, Al154 1.93", "H164": "O163 1.15, Al154 1.87"}, "bader_charges_e": {"Al154": 2.53, "C159": -0.53, "O163": -1.33, "H164": 0.5}, "gap_eV": {"r²SCAN+rVV10": 4.14, "HSE06-D3(BJ)": 4.73}, "dipole_e_Å": 0.01, "other_bonds_since_the_reactants": "O121–Al154 formed"}, {"state": "the path's end", "is": "a minimum", "energy_eV": -1.79, "lengths_Å": {"H164–C159": 1.09, "Al154–O163": 1.74, "O163–H164": 2.81, "Al154–C159": 3.72}, "bonded_neighbours_Å": {"Al154": "O163 1.74, O114 1.76, O121 1.99, C155 1.97", "C159": "H160 1.09, H161 1.09, H164 1.09, H162 1.09", "O163": "H165 0.96, Al154 1.74", "H164": "C159 1.09"}, "bader_charges_e": {"Al154": 2.52, "C159": -0.01, "O163": -1.45, "H164": 0.03}, "gap_eV": {"r²SCAN+rVV10": 4.94, "HSE06-D3(BJ)": 5.62}, "dipole_e_Å": 0.03, "other_bonds_since_the_reactants": "O121–Al154 formed, and O128–Al154 parted"}, {"state": "the surface after the step", "is": "a minimum", "lengths_Å": {"Al154–O163": 1.73}, "stiff_vibrations_per_cm": [1444, 1457, 2991, 3050, 3084, 3614, 3824], "bonded_neighbours_Å": {"Al154": "O163 1.73, O114 1.77, O121 1.97, C155 1.96", "O163": "H165 0.96, Al154 1.73"}, "bader_charges_e": {"Al154": 2.52, "O163": -1.45}, "gap_eV": {"r²SCAN+rVV10": 4.93, "HSE06-D3(BJ)": 5.62}, "band_edges_from_the_vacuum_eV": {"r²SCAN+rVV10": {"highest_filled": -6.26, "lowest_empty": -1.32}, "HSE06-D3(BJ)": {"highest_filled": -6.93, "lowest_empty": -1.31}}, "dipole_e_Å": -0.01, "other_bonds_since_the_reactants": "O121–Al154 formed, and O128–Al154 parted"}, {"state": "the leaving gas", "is": "a molecule of CH₄", "lengths_Å": {"H164–C159": 1.09}, "bonded_neighbours_Å": {"C159": "H162 1.09, H164 1.09, H160 1.09, H161 1.09", "H164": "C159 1.09"}, "bader_charges_e": {"C159": 0.02, "H164": -0.01}, "homo_lumo_gap_eV": {"r²SCAN+rVV10": 9.74, "HSE06-D3(BJ)": 10.18}}]}, "structures": {"about": "Positions in Å of the reacting groups and the atoms that hold them, with the vacuum along +z. The slab is periodic in its plane, so two bonded atoms may be printed a cell apart. The minima and saddles are r²SCAN+rVV10's.", "the path's start": "O114 1.59 6.57 12.61; O121 0.69 4.31 12.61; O128 3.21 4.68 12.66; Al154 1.95 5.52 14.09; C155 3.16 6.67 15.22; C159 1.88 3.84 15.24; H160 1.70 4.08 16.29; H161 1.14 3.06 14.98; H162 2.86 3.34 15.24; O163 0.15 6.12 14.87; H164 -0.09 5.46 15.53; H165 -0.53 6.07 14.15", "the saddle": "O114 1.58 6.59 12.57; O121 0.71 4.33 12.63; O128 3.19 4.66 12.69; Al154 1.86 5.53 14.01; C155 3.18 6.41 15.22; C159 1.67 3.67 15.31; H160 1.72 3.71 16.40; H161 1.07 2.79 15.04; H162 2.70 3.47 14.99; O163 0.23 5.84 14.98; H164 0.64 4.80 15.23; H165 -0.53 5.78 14.38", "the path's end": "O114 1.56 6.64 12.58; O121 0.68 4.36 12.79; O128 3.18 4.66 12.56; Al154 1.36 5.72 14.07; C155 2.82 5.62 15.38; C159 0.94 2.45 15.79; H160 0.93 2.08 16.81; H161 0.52 1.70 15.12; H162 1.96 2.68 15.50; O163 -0.05 6.05 15.02; H164 0.34 3.36 15.73; H165 -0.87 6.07 14.51"}, "run_times": ["search for the lowest product with the learned potential PET-MAD and D3(BJ), 2 runs (165 to 167 atoms): 516 to 655 s each on 16 vCPUs (AMD EPYC, Intel Xeon).", "first guesses at the step's saddles with the learned potential PET-MAD and D3(BJ), 2 runs (165 to 167 atoms): 620 to 844 s each on 16 vCPUs (AMD EPYC).", "relaxations with a learned potential, and not DFT, 3 runs (160 to 165 atoms): 36 to 54 s each on one shared H100.", "checks of the proposed structures with the learned potential PET-MAD and D3(BJ), 3 runs (165 to 167 atoms): 36 to 644 s each on 8 vCPUs (AMD EPYC, Intel Xeon).", "r²SCAN+rVV10 relaxation in our DFT code, with the learned potential PET-MAD choosing the steps, 14 runs (154 to 165 atoms): 33 to 101 s each on 16 vCPUs (AMD EPYC, Intel Xeon).", "r²SCAN+rVV10 single point in our DFT code, with a search for lower electronic states, 17 runs (154 to 165 atoms): 41 to 121 s each on 16 vCPUs (AMD EPYC, Intel Xeon).", "r²SCAN+rVV10 relaxation of a molecule in our DFT code, with the learned potential PET-MAD choosing the steps, 4 runs (3 to 13 atoms): 12 to 31 s each on 8 vCPUs (AMD EPYC).", "r²SCAN+rVV10 single point of a molecule in our DFT code, with a search for lower electronic states, 4 runs (3 to 13 atoms): 15 to 34 s each on 8 vCPUs (AMD EPYC).", "search for the step's paths with the learned potential PET-MAD and D3(BJ) (165 atoms): 8,448 s on 16 vCPUs (AMD EPYC).", "searches for saddles and their ends with a learned potential, and not DFT, 3 runs (165 atoms): 39 to 489 s each on one shared H100.", "turning groups about their bonds, with no energies: 4 s on 4 vCPUs (AMD EPYC).", "r²SCAN+rVV10 search for saddles and their ends in our DFT code, with the learned potential PET-MAD choosing the steps (165 atoms): 1,291 s on 16 vCPUs (AMD EPYC).", "rev-vdW-DF2 single point in our DFT code, with a search for lower electronic states, 2 runs (160 to 162 atoms): 35 to 53 s each on 16 vCPUs (AMD EPYC).", "RPBE single point in our DFT code, with a search for lower electronic states, 2 runs (160 to 162 atoms): 37 to 42 s each on 16 vCPUs (AMD EPYC, Intel Xeon).", "HSE06-D3(BJ) single point in our DFT code, with a search for lower electronic states, 2 runs (160 to 162 atoms): 13 to 15 s each on one H200.", "ωB97M-V single point in our DFT code, with a search for lower electronic states, 2 runs (160 to 162 atoms): 22 to 27 s each on one H200.", "rev-vdW-DF2 single point of a molecule in our DFT code, with a search for lower electronic states, 2 runs (3 to 5 atoms): 11 to 20 s each on 8 vCPUs (AMD EPYC).", "RPBE single point of a molecule in our DFT code, with a search for lower electronic states, 2 runs (3 to 5 atoms): 6 to 11 s each on 8 vCPUs (AMD EPYC).", "HSE06-D3(BJ) single point of a molecule in our DFT code, with a search for lower electronic states, 2 runs (3 to 5 atoms): 12 to 19 s each on 8 vCPUs (AMD EPYC).", "ωB97M-V single point of a molecule in our DFT code, with a search for lower electronic states, 2 runs (3 to 5 atoms): 34 to 53 s each on 8 vCPUs (AMD EPYC).", "rev-vdW-DF2 single points on 4 structures in our DFT code, with a search for lower electronic states (165 atoms): 178 s on 16 vCPUs (AMD EPYC).", "RPBE single points on 4 structures in our DFT code, with a search for lower electronic states (165 atoms): 129 s on 16 vCPUs (AMD EPYC).", "HSE06-D3(BJ) single points on 4 structures in our DFT code, with a search for lower electronic states (165 atoms): 48 s on one H200.", "ωB97M-V single points on 4 structures in our DFT code, with a search for lower electronic states (165 atoms): 104 s on one H200.", "r²SCAN+rVV10 force constants by finite differences in our DFT code, 5 runs (160 to 165 atoms): 453 to 768 s each on 16 vCPUs (AMD EPYC).", "r²SCAN+rVV10 force constants by finite differences in our DFT code, 2 runs (3 to 5 atoms): 35 to 93 s each on 8 vCPUs (AMD EPYC)."]}